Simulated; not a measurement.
{"formula": "CdSeO4", "space_group": "Pmn2_1", "property": "Seebeck coefficient against doping and temperature", "of": {"carriers": "holes"}, "method": {"name": "Boltzmann equation at a constant relaxation time, on HSE06's bands with spin–orbit coupling, as our own script fitted them to its levels and r²SCAN's", "program": "The DFT code and BoltzTraP2 26.3.1", "known_error": "In our only tests with gaps over 1 eV in r²SCAN, on three oxides and TiCoSb, whose gaps reach 2.2 eV, it fell short of all 14 measured coefficients, typically by a third."}, "notes": ["BoltzTraP2 interpolated the bands from 333 k-points that symmetry leaves distinct, and misses further points near the edges by about 2 meV.", "Each mass is that of one parabolic band with as many holes and the same conductivity or Seebeck coefficient.", "The values without an axis are for grains of all orientations side by side.", "While one sign of carrier conducts, the coefficient depends on how the relaxation time changes with energy, and not on its length. The second set of values has scattering in proportion to the density of states, which in doped crystals missed measurements by more, nearly always falling short, and sometimes had the wrong sign.", "Doping only moves the Fermi level in the static crystal's bands, which is crude at 10²¹ per cm³. Phonon drag and polarons are left out, and whether the crystal can be so doped or so heated isn't calculated.", "The remaining notes are on the crystal's structure and ground state.", "The gap in r²SCAN is typically 20 to 30% too narrow, by our tests."], "caution": "Some of these results are doubtful; see the notes after them.", "structure": {"cell": {"a": 6.602, "b": 4.948, "c": 4.968}, "sites": [["Cd", "2a", 0, 0.1024, 0], ["Se", "2a", 0, 0.653, 0.4604], ["O", "2a", 0, 0.3308, 0.3901], ["O", "2a", 0, 0.6895, 0.7883], ["O", "4b", 0.1958, 0.8082, 0.3179]], "relaxed_in": "r²SCAN", "starting_structure": "a calculated one from the Materials Cloud three-dimensional crystals database, as copied in the data set Massive Atomic Diversity"}, "values": {"net_doping_per_cm3": [1e+18, 1e+19, 1e+20, 1e+21], "seebeck_coefficient_microvolt_per_K": {"300 K": [798, 600, 402, 210], "600 K": [868, 669, 471, 274], "900 K": [899, 701, 502, 304]}, "seebeck_coefficient_with_scattering_by_density_of_states_microvolt_per_K": {"300 K": [741, 543, 346, 167], "600 K": [842, 643, 446, 252], "900 K": [885, 687, 489, 292]}, "seebeck_coefficient_by_axis_microvolt_per_K": {"a": {"300 K": [788, 589, 392, 202], "600 K": [870, 671, 473, 277], "900 K": [902, 704, 506, 308]}, "b": {"300 K": [801, 603, 405, 214], "600 K": [873, 674, 476, 279], "900 K": [903, 704, 506, 308]}, "c": {"300 K": [800, 602, 404, 210], "600 K": [861, 663, 465, 267], "900 K": [893, 695, 496, 298]}}, "conductivity_over_relaxation_time_1e18_per_ohm_m_s": {"300 K": [0.0084, 0.084, 0.83, 7.8], "600 K": [0.0064, 0.064, 0.64, 6.2], "900 K": [0.0053, 0.053, 0.53, 5.2]}, "conductivity_over_relaxation_time_by_axis_1e18_per_ohm_m_s": {"a": {"300 K": [0.005, 0.05, 0.49, 4.5], "600 K": [0.0037, 0.037, 0.36, 3.5], "900 K": [0.0031, 0.031, 0.31, 3.0]}, "b": {"300 K": [0.01, 0.1, 1.0, 9.8], "600 K": [0.0082, 0.082, 0.82, 8.0], "900 K": [0.007, 0.07, 0.7, 6.9]}, "c": {"300 K": [0.0098, 0.098, 0.97, 9.2], "600 K": [0.0073, 0.073, 0.72, 7.0], "900 K": [0.0059, 0.059, 0.59, 5.7]}}, "fermi_level_below_the_valence_band_top_eV": {"300 K": [-0.18, -0.12, -0.06, 0.01], "600 K": [-0.41, -0.29, -0.18, -0.05], "900 K": [-0.67, -0.49, -0.31, -0.12]}, "conductivity_mass_in_electron_masses": {"300 K": [3.4, 3.4, 3.4, 3.6], "600 K": [4.4, 4.4, 4.4, 4.6], "900 K": [5.3, 5.3, 5.3, 5.4]}, "seebeck_mass_in_electron_masses": {"300 K": [11, 11, 11, 10], "600 K": [9.1, 9.1, 9.1, 8.9], "900 K": [7.7, 7.7, 7.7, 7.6]}, "highest_power_factor_over_relaxation_time_1e10_W_per_m_K2_s": {"300 K": 34, "600 K": 46, "900 K": 48}, "doping_at_that_power_factor_per_cm3": {"300 K": 1e+21, "600 K": 1e+21, "900 K": 1e+21}, "seebeck_coefficient_at_that_power_factor_microvolt_per_K": {"300 K": 210, "600 K": 274, "900 K": 304}, "gap_of_these_bands_eV": 4.21}, "ground_state": {"method": "r²SCAN", "program": "dft", "energy_above_hull_meV_per_atom": 8, "magnetic_order": "none"}, "notes_on_the_results": {"notes": ["The bands are r²SCAN's, corrected by a fit to HSE06's own levels at 40 k-points. Near the edges the fit misses a point that is left out of it by about 6 meV, on average.", "The bands have a gap of 4.21 eV, against a gap of 2.97 eV in r²SCAN with spin–orbit coupling.", "Within 0.3 eV of their top, the valence bands have maxima at the zone-boundary point k = (0, 0.5, 0) (one valley), at a point near k = (0.5, 0.21, 0.36) (4 valleys), at the zone-boundary point k = (0.5, 0, 0.5) (one valley, 0.03 eV lower), at the zone-boundary point k = (0.5, 0.5, 0) (one valley, 0.05 eV lower) and further off at other points. Here k is in the reciprocal axes of the conventional cell. Valleys with a barrier of under 15 meV between them count as one.", "The highest power factor is sought among the dopings of 10¹⁷ to 10²¹ per cm³ that give the coefficient the carriers' own sign, and leave the Fermi level within 0.5 eV of the gap. At 300, 600 and 900 K it is still rising at one of those limits.", "The remaining notes are on the crystal's structure and ground state.", "The crystal lies 8 meV per atom above another structure of this formula, one from the Materials Project in space group Cmcm."]}, "run_times": {"this_property": ["r²SCAN+SOC single point with band energies, 7 runs (12 atoms, 72 k-points): from 11 s (bands at 10 k-points) to 36 s (bands at 100 k-points) on 16 vCPUs (AMD EPYC), summing to 2.7 min.", "Gaussian-process model of a hybrid's correction to the bands, 3 runs: 2 to 3 s each on 4 vCPUs (AMD EPYC), summing to 7 s.", "HSE06+SOC single point with band energies, 2 runs (12 atoms, 24 k-points, light settings): 79 s (bands at 12 k-points) and 2.6 min (bands at 18 k-points) on 16 vCPUs (AMD EPYC).", "BoltzTraP2, band interpolation and Boltzmann transport (12 atoms, 22 bands, 333 irreducible k-points): 10 s on 4 vCPUs (AMD EPYC).", "BoltzTraP2, band interpolation and search for valleys (12 atoms, 22 bands, 333 irreducible k-points): 4 s on 4 vCPUs (AMD EPYC).", "Together these used 1.8 vCPU-hours."]}}